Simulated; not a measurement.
{"formula": "Ba4ZrRu3O12", "space_group": "R-3m", "property": "Raman spectrum", "method": {"name": "harmonic modes at Γ, from force constants by displacements in r²SCAN", "program": "The DFT code, with our own scripts for the modes and their symmetries", "known_error": "In our tests on 11 magnets with a gap, ten of them with a U, half of 62 measured Raman lines were met within 1.2%, and nine in ten within 3.8%."}, "notes": ["Only a few kinds of bond are examined in naming a mode's motion, so it may also stretch others.", "The magnetic order has less symmetry than the atoms, and the modes are averaged over its domains, so any splitting that it causes is left out.", "Scattering by magnons is left out.", "The remaining notes are on the crystal's structure and ground state.", "r²SCAN can choose the wrong magnetic order, or give one to a crystal that really has none."], "caution": "The crystal's structure or ground state is in some doubt; see the notes after the results.", "structure": {"cell": {"a": 5.809, "c": 28.891}, "sites": [["Ba", "6c", 0, 0, 0.129], ["Ba", "6c", 0, 0, 0.2865], ["Zr", "3a", 0, 0, 0], ["Ru", "3b", 0, 0, 0.5], ["Ru", "6c", 0, 0, 0.4127], ["O", "18h", 0.1553, 0.8447, 0.4556], ["O", "18h", 0.1633, 0.8367, 0.6256]], "relaxed_in": "r²SCAN", "starting_structure": "a calculated one from the Materials Project"}, "values": {"lines_allowed_by_symmetry": 16, "strongest_line_cm-1": null, "strongest_line_percent_of_area": null, "strongest_line_efficiency_1e-9_per_cm_per_sr": null, "total_efficiency_1e-9_per_cm_per_sr": null, "lines": [{"frequency_cm-1": 81, "symmetry": "Eg", "kinetic_energy_and_motion": "Ba 61%, O 25%"}, {"frequency_cm-1": 81, "symmetry": "A1g", "kinetic_energy_and_motion": "Ba 100%"}, {"frequency_cm-1": 92, "symmetry": "A1g", "kinetic_energy_and_motion": "Ba 99%"}, {"frequency_cm-1": 101, "symmetry": "Eg", "kinetic_energy_and_motion": "Ba 81%, O 15%"}, {"frequency_cm-1": 124, "symmetry": "Eg", "kinetic_energy_and_motion": "Ba 56%, O 36%"}, {"frequency_cm-1": 193, "symmetry": "Eg", "kinetic_energy_and_motion": "O 70%, Ru 29%"}, {"frequency_cm-1": 244, "symmetry": "A1g", "kinetic_energy_and_motion": "Ru 71%, O 29%"}, {"frequency_cm-1": 311, "symmetry": "Eg", "kinetic_energy_and_motion": "O 70%, Ru 30%"}, {"frequency_cm-1": 359, "symmetry": "Eg", "kinetic_energy_and_motion": "O 99%"}, {"frequency_cm-1": 380, "symmetry": "A1g", "kinetic_energy_and_motion": "O 92%"}, {"frequency_cm-1": 431, "symmetry": "Eg", "kinetic_energy_and_motion": "O 98%; stretches Ru–O"}, {"frequency_cm-1": 454, "symmetry": "A1g", "kinetic_energy_and_motion": "O 86%; stretches Ru–O"}, {"frequency_cm-1": 523, "symmetry": "Eg", "kinetic_energy_and_motion": "O 88%; stretches Ru–O"}, {"frequency_cm-1": 592, "symmetry": "Eg", "kinetic_energy_and_motion": "O 99%; stretches Ru–O and Zr–O"}, {"frequency_cm-1": 632, "symmetry": "A1g", "kinetic_energy_and_motion": "O 96%; stretches Ru–O"}, {"frequency_cm-1": 800, "symmetry": "A1g", "kinetic_energy_and_motion": "O 97%; stretches Ru–O and Zr–O"}], "optical_modes_by_where_symmetry_allows_them": {"Raman": "7A1g + 9Eg", "infrared": "8A2u + 10Eu", "neither Raman nor infrared": "2A1u + 2A2g"}}, "ground_state": {"method": "r²SCAN", "program": "dft", "energy_above_hull_meV_per_atom": 0, "magnetic_order": "antiferromagnetic", "kind_of_order_is_decided_in_this_method": false}, "notes_on_the_results": {"notes": ["The lines' areas aren't calculated. The DFT code gives a magnet's only in a GGA, and in PBEsol without a U this one has no gap, or almost none.", "A separate calculation of its harmonic spectrum, by frozen waves, found no imaginary mode at its own wavevectors.", "The remaining notes are on the crystal's structure and ground state.", "The magnetic order is undecided, since the states that were compared may fill their orbitals differently.", "Without a U, the gap in r²SCAN of a compound with moments on an open d shell can be several times too narrow.", "The ground state leaves out spin–orbit coupling, which is strong on Ru, and can change or remove the moments, and with them the order and any gap."]}, "run_times": {"this_property": ["r²SCAN finite-difference Γ-point phonons with their ground state (40 atoms, 80 k-points, spin-polarised): 2.8 h on 16 vCPUs (AMD EPYC).", "PBEsol single point (40 atoms, 16 k-points, spin-polarised): 46 s on 4 vCPUs (AMD EPYC).", "Together these used 45 vCPU-hours."]}}